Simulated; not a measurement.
{"formula": "Al3CrO6", "space_group": "Pc", "property": "band gap", "method": {"name": "HSE06, without phonons or spin–orbit coupling", "program": "dft", "known_error": "In our tests on 44 magnetic insulators of 3d metals, HSE06 missed the measured gap, mostly an edge of absorption, by 0.7 eV on average, and was usually too wide."}, "notes": ["Whether the gap is direct is judged in the zone of the magnetic cell, which is twice as large as the crystal's primitive cell and folds its bands.", "Excitations within a partly filled d shell can absorb light far below this gap.", "The remaining notes are on the crystal's structure and ground state.", "r²SCAN+U can choose the wrong magnetic order, or give one to a crystal that really has none."], "structure": {"cell": {"a": 5.186, "b": 4.821, "c": 7.096, "beta": 95.73}, "sites": [["Al", "2a", 0, 0.0016, 0], ["Al", "2a", 0.09, 0.4976, 0.7058], ["Al", "2a", 0.4932, 0.4983, 0.5025], ["Cr", "2a", 0.595, 0.0019, 0.2031], ["O", "2a", 0.141, 0.3429, 0.9496], ["O", "2a", 0.2842, 0.1994, 0.5972], ["O", "2a", 0.442, 0.3623, 0.2573], ["O", "2a", 0.6478, 0.1643, 0.9551], ["O", "2a", 0.7945, 0.3099, 0.599], ["O", "2a", 0.9555, 0.154, 0.2581]], "relaxed_in": "r²SCAN+U (U = 1 eV on Cr)", "starting_structure": "a calculated one from the Materials Project"}, "values": {"band_gap_eV": 5.29, "gap_type": "indirect, but nearly direct", "least_direct_gap_eV": 5.3, "sizes_of_the_largest_moments_within_atomic_spheres_μB": {"Cr": 2.44}}, "ground_state": {"method": "r²SCAN+U", "program": "dft", "energy_above_hull_meV_per_atom": 17, "band_gap_eV": 3.72, "magnetic_order": "antiferromagnetic"}, "run_times": {"this_property": ["HSE06 single point with band energies (40 atoms, 18 k-points, bands at 5 k-points, spin-polarised): 1.8 min on 16 vCPUs (AMD EPYC)."]}}